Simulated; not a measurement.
{"formula": "As2O5", "space_group": "P4_12_12", "property": "electric field gradients and quadrupole couplings", "method": {"name": "r²SCAN", "program": "dft", "known_error": "In our tests on 74 crystals, 83 quadrupole couplings of various elements lay typically 10% from the measured ones, and within 25% four times in five, though small ones can be far off."}, "notes": ["The gradients are for atoms at rest. Vzz is the tensor's principal value of largest size. A coupling is the size of eQVzz/h, for the isotope's tabulated quadrupole moment Q (Stone, IAEA, INDC(NDS)-0833, 2021). A site's number counts its element's sites in the structure's order.", "The remaining notes are on the crystal's structure and ground state.", "A measured crystal that otherwise matches it is reported with a distortion to a lower symmetry, which the calculated one lacks.", "The gap in r²SCAN is typically 20 to 30% too narrow, by our tests."], "values": {"sites": {"As1": {"Vzz_1e21_V_per_m2": 2.07, "asymmetry": 0.76, "Vzz_axis": "at right angles to c", "isotope": "75As", "quadrupole_coupling_size_MHz": 15.6, "highest_NQR_line_MHz": 8.5}, "As2": {"Vzz_1e21_V_per_m2": 4.72, "asymmetry": 0.44, "Vzz_axis": "at 82° to its shortest bond (to O)", "isotope": "75As", "quadrupole_coupling_size_MHz": 35.5, "highest_NQR_line_MHz": 18.3}, "O1": {"Vzz_1e21_V_per_m2": 16.2, "asymmetry": 0.59, "isotope": "17O", "quadrupole_coupling_size_MHz": 10.0, "highest_NQR_line_MHz": 2.83}, "O2": {"Vzz_1e21_V_per_m2": 14.9, "asymmetry": 0.72, "isotope": "17O", "quadrupole_coupling_size_MHz": 9.21, "highest_NQR_line_MHz": 2.55}, "O3": {"Vzz_1e21_V_per_m2": 16.2, "asymmetry": 0.57, "isotope": "17O", "quadrupole_coupling_size_MHz": 10.0, "highest_NQR_line_MHz": 2.85}}}, "structure": {"cell": {"a": 8.609, "c": 4.634}, "sites": [["As", "4a", 0.0978, 0.0978, 0], ["As", "4a", 0.7159, 0.7159, 0], ["O", "4a", 0.4444, 0.4444, 0], ["O", "8b", 0.0244, 0.7552, 0.6742], ["O", "8b", 0.1554, 0.264, 0.7692]], "relaxed_in": "r²SCAN", "starting_structure": "a measured one from the Crystallography Open Database"}, "ground_state": {"method": "r²SCAN", "program": "dft", "energy_above_hull_meV_per_atom": 0, "magnetic_order": "none"}, "notes_on_the_results": {"notes": ["By Löwdin's projections, As1's p orbital along the axis of Vzz holds 0.63 electrons, and the two across it 0.66 each on average; As2's p orbital along the axis of Vzz holds 0.62 electrons, and the two across it 0.65 each on average. These counts move charge from anions to cations, so they compare only between sites with like neighbours, and to about 0.03 electron. In our tests an imbalance of under 0.2 electron followed the gradient poorly."]}, "run_times": {"this_property": ["r²SCAN single point with electric field gradients (28 atoms, 108 k-points): 34 s on 4 vCPUs (AMD EPYC).", "r²SCAN single point (28 atoms, 108 k-points): 39 s on 4 vCPUs (AMD EPYC).", "Together these used 4.9 vCPU-minutes."]}}